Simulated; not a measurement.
{"formula": "CrFeCoGa", "space_group": "F-43m", "property": "optical response and colour of a metal", "method": {"name": "r²SCAN", "program": "dft", "known_error": "In our tests on 21 metals, its reflectance near 633 nm missed the measured one by 4 percentage points in the median, but by 19 to 28 in copper, TiN and AuAl₂, and in an earlier test by 38 in VN."}, "notes": ["The spectrum is that of independent particles, without local fields or spin–orbit coupling. The free electrons' damping isn't calculated, but taken as 0.1 eV. The transitions between bands are smeared by 0.1 eV, and their lifetimes, which would smooth peaks and dips, are left out.", "A reflectance is a flat surface's at normal incidence, and the colour is that of its mirror reflection in daylight. They and ε are means over polarisations. The film is free-standing and has that mean ε, and the sunlight is AM1.5G. The sphere is far smaller than the wavelength, and a value for a range is a mean over photon energy. The dip is the lowest clear local minimum from 390 to 750 nm, and its place is only rough.", "These are the figures of the magnetic order that is given, and can change much with that order. The plasma energy and colour can be far off if the moments are false.", "The lowest plasmon is taken as the first energy at which ε₁ rises through zero with an ε₂ under 2, or under 5 if that zero is sharp. The strongest peak of energy loss can lie far higher. Over 8 eV ε₁ often grazes zero, so the plasmon can be many eV wide, and another zero could have counted. Its energy hasn't been tested against measurement.", "The remaining notes are on the crystal's structure and ground state.", "r²SCAN puts the magnetic metals Cr, Fe and Co too low in energy beside many of their compounds, so one that has been made can seem unstable, most of all where that element is among its competing phases.", "r²SCAN can give a metal moments that are too large, or that the real one lacks, and can choose the wrong order."], "structure": {"cell": {"a": 5.773}, "sites": [["Cr", "4a", 0, 0, 0], ["Fe", "4c", 0.25, 0.25, 0.25], ["Co", "4d", 0.75, 0.75, 0.75], ["Ga", "4b", 0.5, 0.5, 0.5]], "relaxed_in": "r²SCAN", "starting_structure": "a calculated one from the Materials Cloud three-dimensional crystals database, as copied in the data set Massive Atomic Diversity"}, "values": {"unscreened_plasma_energy_of_free_electrons_eV": 1.39, "lowest_plasmon_eV": 16.4, "interband_onset_eV": null, "reflectance_percent": {"450 nm": 44, "550 nm": 61, "633 nm": 62, "650 nm": 62}, "permittivity_at_633_nm": {"ε1": 1.1, "ε2": 35}, "dip_in_reflectance": {"wavelength_nm": 430, "reflectance_percent": 42}, "interband_ε2": {"0.5 eV": 9.3, "0.75 eV": 33, "1 eV": 52, "1.25 eV": 35, "1.5 eV": 33, "2 eV": 33, "3 eV": 15, "5 eV": 7.5}, "colour_CIELAB": {"L*": 82, "a*": -6, "b*": 13, "C*": 15}, "sunlight_absorbed_by_an_opaque_piece_percent": 42, "daylight_through_a_10_nm_film_percent": 16, "absorption_of_a_small_sphere_in_water_um2_per_um3": {"400 to 700 nm": 13, "700 to 1350 nm": 3.0}, "mean_interband_ε2_from_800_to_2500_nm": 35}, "ground_state": {"method": "r²SCAN", "program": "dft", "energy_above_hull_meV_per_atom": 182, "magnetic_order": "ferrimagnetic"}, "notes_on_the_results": {"notes": ["The mean ε₁ first rises through zero at 0.18 eV, but with an ε₂ of 30 that is too damped to count as a plasmon. The lowest zero that is sharp, or has little loss, is the plasmon at 16.40 eV.", "Up to 8 eV, the mean ε₂ of the transitions between bands has local peaks of 53 at 1.0 eV, 20 at 3.4 eV and 9.3 at 5.4 eV. It is already over 1 at 0.3 eV, the lowest energy that is looked at, so no onset is given. A clear window, in which it stays under 1 just above the plasmon, is looked for only where the plasmon lies under 5 eV.", "Between 0.5 and 5 eV, a small sphere of it in water absorbs with its most prominent peak at 4.70 eV, where its cross-section for each volume is 68 μm² per μm³ and ε is −2.2 + 7.2i. The sphere's plasmon needs ε₁ near −3.5 and a small ε₂."]}, "run_times": {"this_property": ["r²SCAN single point with independent-particle optics (4 atoms, 16×16×16 k-mesh, 32 empty bands, spin-polarised): 12 min on 4 vCPUs (AMD EPYC)."]}}